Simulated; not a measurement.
{"material": "amorphous SiO₂/largely crystalline HfO₂ with an oxide layer of 75% Nb and 25% Th", "family": "dipole layers between amorphous silica and largely crystalline hafnia", "design": {"dopant": "Nb", "codopant": "Th", "share": 25}, "added_cations_1e14_per_cm2": {"Nb": 5.44, "Th": 1.81}, "method": "Learned potentials made this structure. NEP89 quenched the two films, and PET-MAD relaxed them, and then, with every mass set to 25 u, melted the middle of the stack at 5000 K, held it at 3200 K for 4.5 ps, cooled it to 1400 K in 9 ps and then to 100 K, and relaxed it. r²SCAN at 500 eV (PAW, Γ point, dipole correction) then relaxed it for up to 12 steps, towards 0.12 eV/Å. Atoms tagged 0 stayed where the potentials put them, and those tagged 2 moved as one body. The undoped stacks' and crystalline oxides' values were calculated beforehand in the DFT code, with the same PAW files. A threshold shift is the vacuum step of a blank, which is the same stack with a layer of HfO₂, less this stack's.", "check_against_measurements": "This method missed its check: for six elements, differences between mean shifts were 0.32 V off, where 0.25 was allowed and predicting no change gives 0.44. That supports a large change's direction, and not its size. The other quantities are unchecked. No measured shift was compared for Nb. No measured shift was compared for Th.", "limits": "There is no silicon channel, gate metal or fixed charge, and the layer was put at the interface by hand. The potentials have no explicit long-range electrostatics. PET-MAD's energies favour large dipoles more than r²SCAN's do, so it probably exaggerates differences between layers. The slab's free faces can set its gap. The melt's height is fixed by an assumed volume for each oxide, which the added thickness mostly repeats.", "note": "This is one small glass. Its step scatters from glass to glass by 0.6 to 1.2 V, depending on the layer, so only the mean of many is a prediction. A state's shares are as the DFT code divides it among the atoms, and another division would give other shares.", "zero_of_the_shifts": "The blank only adds HfO₂ to HfO₂, which should shift nothing, yet its vacuum step lies 0.26 ± 0.05 V from that of the stack with no layer, for an unknown cause. So the zero of these shifts is unsure by about that much, and those from the blank were mostly more negative than the measured ones. This layer's mean shift is negative from the blank and positive from the stack with no layer, so the calculation doesn't show which way it moves a threshold.", "threshold_shift_of_all_cells_V": {"mean": -0.131, "standard_error": 0.058, "cells": 126, "mean_from_the_stack_with_no_layer": 0.15}, "r2SCAN": {"vacuum_step_hafnia_less_silica_eV": -0.544, "slab_gap_eV": 3.57, "highest_filled_state_shares": {"Si": 0.0, "O": 0.95, "Hf": 0.03, "Th": 0.0, "Nb": 0.01}, "lowest_empty_state_shares": {"Si": 0.43, "O": 0.48, "Hf": 0.0, "Th": 0.0, "Nb": 0.08}, "threshold_shift_V": -0.964, "largest_force_left_eV_per_angstrom": 0.362, "dopants": {"Nb": {"effective_coordination_number": 4.86, "oxygen_bond_angstrom": 1.939, "share_of_its_oxygens_on_Si": 0.3, "share_of_its_oxygens_on_Hf": 0.52}, "Th": {"effective_coordination_number": 6.7, "oxygen_bond_angstrom": 2.371, "share_of_its_oxygens_on_Si": 0.27, "share_of_its_oxygens_on_Hf": 0.45}}, "Si_O_Si_bridges": 42, "oxygens_on_one_Si": 11, "O_O_bonds": 0}, "structure_from_the_learned_potentials": {"cell_angstrom": [10.5, 10.5, 30.0], "elements": "Si O O O O O O Si O Si O O Si O Si Si O O O O O O O Si O Si Si Si O Si O O Si O Si O O O Si Si O O O O O O Si Si O O O O O O Si Si O O O O O Si Si O O O O Si O Si O Si O Hf Hf O Hf Hf Hf O O Hf Hf O O Hf Hf O Hf O O O O O O O Hf O Hf Hf O O O Hf O O O O O O Hf O O Hf O O O Hf O O O Hf O O O Hf O Hf O O O O O O O Hf Hf O Hf Hf O O O O O O O O Th Nb Nb Th O Nb O Nb O O O O O O O O O Nb O O Nb O O", "tags": "000101010101000101100110101010011100000101101001111000110010110010111110122221212221221211212122211112212211221111111222222112211121212112212111111111111111111111111111111", "positions_angstrom": [[4.192, 7.309, 6.344], [10.113, 2.678, 7.02], [5.676, 0.878, 5.222], [2.633, 4.499, 19.04], [7.445, 2.252, 6.727], [2.918, 10.127, 11.401], [2.158, 2.069, 6.498], [3.673, 8.727, 11.249], [2.629, 6.923, 6.116], [3.075, 1.107, 12.084], [1.363, 6.406, 8.444], [4.944, 5.836, 9.823], [7.486, 5.762, 8.678], [6.693, 7.176, 8.565], [5.198, 10.013, 6.041], [8.227, 0.353, 9.867], [8.448, 8.192, 6.477], [7.76, 5.252, 10.164], [9.815, 2.03, 17.828], [10.499, 6.681, 6.077], [5.989, 3.708, 5.354], [3.992, 3.388, 9.618], [2.576, 7.772, 10.436], [3.377, 1.341, 7.294], [3.33, 0.89, 16.635], [1.363, 6.176, 6.817], [9.653, 9.884, 12.432], [5.959, 2.256, 6.104], [7.07, 1.732, 13.126], [1.162, 3.162, 7.18], [6.44, 9.789, 7.062], [8.756, 6.604, 12.201], [1.483, 6.789, 9.955], [9.328, 10.428, 10.952], [8.837, 1.728, 7.325], [5.156, 6.067, 5.984], [8.263, 9.516, 8.88], [6.666, 4.734, 7.724], [5.213, 7.354, 9.182], [10.309, 6.868, 12.452], [4.788, 8.552, 5.438], [6.403, 5.73, 12.435], [3.765, 4.769, 11.891], [4.737, 2.256, 7.204], [6.858, 0.852, 10.619], [1.644, 3.34, 8.736], [6.424, 5.077, 6.13], [6.188, 1.854, 11.748], [8.273, 9.702, 13.266], [4.351, 7.061, 14.916], [0.248, 2.972, 14.087], [8.926, 6.031, 7.995], [8.643, 1.626, 8.932], [3.774, 10.405, 6.71], [4.715, 4.408, 10.659], [7.81, 5.348, 11.794], [4.245, 7.67, 7.941], [7.83, 5.786, 5.629], [4.969, 8.53, 10.279], [1.404, 4.589, 6.493], [0.478, 6.102, 13.66], [0.888, 1.462, 14.104], [8.938, 6.659, 6.484], [8.978, 0.225, 6.712], [0.034, 0.542, 13.078], [2.813, 1.052, 8.791], [0.458, 6.263, 10.99], [2.67, 2.472, 9.625], [2.235, 2.11, 11.117], [4.25, 8.529, 14.303], [4.013, 8.194, 12.707], [8.029, 9.513, 7.27], [9.599, 4.584, 19.04], [9.531, 1.579, 24.351], [4.284, 9.412, 23.25], [0.785, 7.973, 24.775], [6.032, 1.577, 24.352], [0.655, 3.281, 18.751], [9.531, 6.828, 24.35], [2.392, 7.174, 19.369], [2.533, 8.295, 22.958], [7.781, 9.415, 23.254], [2.533, 6.825, 24.347], [4.088, 4.312, 21.112], [0.779, 5.532, 24.717], [0.782, 4.161, 23.249], [2.576, 5.761, 20.668], [7.777, 5.535, 24.724], [2.584, 0.362, 20.549], [7.862, 9.574, 21.161], [7.784, 2.727, 24.778], [7.925, 6.883, 17.414], [6.033, 3.047, 22.962], [4.326, 3.28, 17.588], [7.784, 7.976, 24.778], [4.282, 7.973, 24.776], [7.781, 4.165, 23.252], [4.342, 6.902, 21.095], [9.436, 5.799, 20.643], [4.161, 8.173, 19.412], [7.479, 6.786, 20.351], [2.533, 3.045, 22.957], [4.28, 2.724, 24.776], [9.728, 0.383, 16.784], [7.778, 0.286, 24.726], [9.52, 0.326, 22.767], [9.273, 4.647, 15.366], [9.062, 9.989, 18.681], [0.785, 2.723, 24.775], [2.528, 0.321, 22.765], [5.893, 5.637, 20.572], [9.795, 7.479, 19.767], [5.055, 6.336, 18.795], [7.495, 5.16, 16.476], [2.963, 9.26, 14.983], [6.101, 9.085, 19.201], [9.891, 2.235, 20.276], [0.783, 9.411, 23.25], [9.531, 8.3, 22.962], [6.028, 0.324, 22.766], [0.779, 0.282, 24.719], [4.282, 4.162, 23.249], [2.529, 5.571, 22.765], [4.216, 9.581, 21.105], [7.486, 3.618, 17.587], [6.033, 6.825, 24.351], [6.026, 5.574, 22.764], [6.109, 0.013, 20.614], [4.558, 1.464, 20.263], [0.783, 10.058, 20.997], [4.283, 0.282, 24.722], [4.463, 2.808, 14.522], [6.034, 8.298, 22.963], [2.958, 9.906, 18.871], [9.52, 5.575, 22.765], [8.073, 3.135, 19.394], [9.439, 0.327, 20.516], [9.532, 3.049, 22.962], [2.533, 1.576, 24.349], [8.106, 8.132, 18.907], [4.282, 5.531, 24.721], [0.743, 9.482, 17.219], [7.442, 1.349, 20.026], [0.776, 4.842, 21.071], [5.524, 5.281, 16.191], [1.067, 3.847, 16.893], [7.036, 4.014, 14.666], [2.196, 2.107, 19.622], [3.512, 5.918, 17.041], [0.867, 5.021, 15.357], [8.619, 3.201, 14.134], [4.85, 5.025, 13.859], [3.689, 8.198, 17.295], [2.506, 9.668, 16.826], [2.42, 1.311, 13.535], [4.662, 2.076, 16.129], [4.672, 1.33, 12.059], [5.606, 9.47, 14.41], [8.664, 1.5, 15.106], [1.226, 6.449, 16.381], [0.823, 0.802, 15.57], [0.002, 8.484, 12.387], [8.558, 4.005, 12.389], [5.966, 3.408, 11.206], [7.855, 4.366, 21.084], [7.232, 0.018, 14.661], [6.193, 1.104, 16.038], [5.933, 3.746, 19.605], [4.122, 3.139, 19.491], [8.154, 9.716, 16.019], [2.732, 4.806, 15.017]]}, "structure_after_r2SCAN": {"cell_angstrom": [10.5, 10.5, 30.0], "elements": "Si O O O O O O Si O Si O O Si O Si Si O O O O O O O Si O Si Si Si O Si O O Si O Si O O O Si Si O O O O O O Si Si O O O O O O Si Si O O O O O Si Si O O O O Si O Si O Si O Hf Hf O Hf Hf Hf O O Hf Hf O O Hf Hf O Hf O O O O O O O Hf O Hf Hf O O O Hf O O O O O O Hf O O Hf O O O Hf O O O Hf O O O Hf O Hf O O O O O O O Hf Hf O Hf Hf O O O O O O O O Th Nb Nb Th O Nb O Nb O O O O O O O O O Nb O O Nb O O", "tags": "000101010101000101100110101010011100000101101001111000110010110010111110122221212221221211212122211112212211221111111222222112211121212112212111111111111111111111111111111", "positions_angstrom": [[4.192, 7.309, 6.344], [10.113, 2.678, 7.02], [5.676, 0.878, 5.222], [2.243, 4.931, 18.924], [7.445, 2.252, 6.727], [2.969, 10.096, 11.474], [2.158, 2.069, 6.498], [3.686, 8.679, 11.295], [2.629, 6.923, 6.116], [3.106, 1.11, 12.09], [1.363, 6.406, 8.444], [4.938, 5.828, 9.768], [7.486, 5.762, 8.678], [6.693, 7.176, 8.565], [5.198, 10.013, 6.041], [8.214, 0.356, 9.871], [8.448, 8.192, 6.477], [7.753, 5.257, 10.156], [10.4, 1.693, 18.186], [10.499, 6.681, 6.077], [5.989, 3.708, 5.354], [4.008, 3.375, 9.544], [2.578, 7.747, 10.47], [3.377, 1.341, 7.294], [3.465, 1.148, 16.341], [1.363, 6.176, 6.817], [9.608, 9.941, 12.483], [5.959, 2.256, 6.104], [7.134, 1.816, 13.063], [1.162, 3.162, 7.18], [6.44, 9.789, 7.062], [8.661, 6.697, 12.181], [1.474, 6.787, 9.963], [9.29, 10.444, 10.981], [8.837, 1.728, 7.325], [5.156, 6.067, 5.984], [8.263, 9.516, 8.88], [6.666, 4.734, 7.724], [5.213, 7.354, 9.182], [10.221, 6.934, 12.437], [4.788, 8.552, 5.438], [6.314, 5.751, 12.361], [3.675, 4.772, 11.763], [4.737, 2.256, 7.204], [6.838, 0.867, 10.59], [1.644, 3.34, 8.736], [6.424, 5.077, 6.13], [6.194, 1.882, 11.722], [8.265, 9.788, 13.366], [4.414, 7.12, 15.019], [0.178, 3.032, 14.056], [8.926, 6.031, 7.995], [8.643, 1.626, 8.932], [3.774, 10.405, 6.71], [4.703, 4.404, 10.588], [7.759, 5.408, 11.781], [4.245, 7.67, 7.941], [7.83, 5.786, 5.629], [4.973, 8.503, 10.308], [1.404, 4.589, 6.493], [0.371, 6.118, 13.618], [0.881, 1.547, 14.076], [8.938, 6.659, 6.484], [8.978, 0.225, 6.712], [0.011, 0.605, 13.09], [2.813, 1.052, 8.791], [0.38, 6.358, 10.966], [2.682, 2.473, 9.611], [2.273, 2.096, 11.098], [4.231, 8.576, 14.326], [4.019, 8.085, 12.746], [8.029, 9.513, 7.27], [9.153, 4.903, 18.923], [9.147, 2.096, 24.227], [3.9, 9.929, 23.126], [0.401, 8.49, 24.651], [5.648, 2.094, 24.228], [0.314, 3.613, 18.856], [9.147, 7.345, 24.226], [1.962, 7.711, 19.379], [2.149, 8.813, 22.834], [7.397, 9.932, 23.13], [2.149, 7.342, 24.223], [3.751, 4.788, 21.01], [0.395, 6.05, 24.593], [0.398, 4.679, 23.125], [2.201, 6.216, 20.547], [7.393, 6.052, 24.6], [2.21, 0.742, 20.411], [7.524, 10.06, 21.056], [7.399, 3.244, 24.654], [7.416, 6.907, 17.17], [5.649, 3.565, 22.838], [3.769, 3.367, 17.618], [7.4, 8.493, 24.654], [3.898, 8.49, 24.652], [7.397, 4.682, 23.128], [3.996, 7.359, 20.942], [9.041, 6.224, 20.447], [3.762, 8.602, 19.26], [7.102, 7.237, 20.116], [2.148, 3.562, 22.833], [3.896, 3.241, 24.652], [9.713, 0.462, 16.821], [7.394, 0.803, 24.602], [9.136, 0.843, 22.643], [9.081, 4.686, 15.265], [8.685, 10.23, 18.534], [0.401, 3.241, 24.651], [2.144, 0.838, 22.641], [5.522, 6.092, 20.463], [9.378, 7.75, 19.318], [4.656, 6.72, 18.66], [7.286, 5.11, 16.319], [2.908, 9.352, 14.842], [5.746, 9.445, 19.039], [9.327, 2.723, 20.209], [0.399, 9.929, 23.126], [9.147, 8.817, 22.838], [5.644, 0.842, 22.642], [0.395, 0.8, 24.595], [3.898, 4.68, 23.125], [2.145, 6.088, 22.641], [3.826, 9.999, 20.962], [7.397, 3.583, 17.465], [5.649, 7.342, 24.227], [5.642, 6.091, 22.64], [5.757, 0.363, 20.46], [4.226, 1.847, 20.157], [0.398, 10.479, 20.862], [3.899, 0.799, 24.598], [4.376, 2.902, 14.308], [5.649, 8.815, 22.839], [2.641, 10.408, 18.649], [9.136, 6.092, 22.641], [7.566, 3.553, 19.423], [9.075, 0.726, 20.27], [9.148, 3.566, 22.838], [2.148, 2.093, 24.225], [7.676, 8.378, 18.51], [3.898, 6.048, 24.596], [0.608, 9.519, 17.005], [7.027, 1.69, 19.769], [0.383, 5.266, 20.912], [5.211, 4.787, 16.119], [0.598, 3.979, 16.9], [6.91, 4.076, 14.495], [1.855, 2.654, 19.931], [3.304, 6.145, 16.942], [0.692, 5.054, 15.337], [8.524, 3.201, 14.05], [4.676, 5.102, 13.742], [3.39, 8.511, 17.18], [2.35, 10.044, 16.609], [2.398, 1.391, 13.495], [4.695, 2.515, 16.023], [4.703, 1.326, 12.062], [5.568, 9.516, 14.418], [8.677, 1.53, 15.168], [1.1, 6.515, 16.327], [0.903, 0.926, 15.564], [-0.05, 8.541, 12.427], [8.549, 4.083, 12.352], [5.939, 3.417, 11.162], [7.422, 4.891, 21.009], [7.167, 0.064, 14.767], [6.157, 1.392, 15.853], [5.557, 4.242, 19.422], [3.72, 3.508, 19.447], [7.97, 9.713, 16.149], [2.576, 4.83, 15.03]]}, "run_times": ["melt and quench of 2 cells with the learned potential PET-MAD, 64 runs (171 atoms): 2,318 to 5,538 s each on 4 vCPUs (AMD EPYC, Intel Xeon).", "r²SCAN relaxation, 128 runs (171 atoms): 137 to 704 s each on 16 vCPUs (AMD EPYC, Intel Xeon).", "HSE06 single point, 4 runs (171 atoms): 494 to 1,164 s each on 16 vCPUs (AMD EPYC, Intel Xeon)."]}